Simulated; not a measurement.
{"formula": "Ba2ZrTiO6", "space_group": "Fm-3m", "property": "point defect", "of": {"defect": "La on Ba's site"}, "method": {"name": "r²SCAN supercell at one k-point, searched from several starting structures in PBEsol, relaxed in VASP, given its energies by single points in our DFT code, corrected for its size, and set against HSE06's band edges", "program": "VASP 6.6.1 for the supercells' structures, with our DFT code for their energies, our DFT code for the band edges and the permittivity, and pydefect 0.10.1 for the correction", "known_error": "Twenty donors' levels were 0.15 eV from measured ones on average, but the seven deeper than 0.1 eV were 0.4 off and the worst 1.4; formation energies were 0.5 eV off for Schottky and Frenkel pairs, nearly all in halides, and a like calculation of neutral oxygen vacancies was 0.8 eV off. All those tests but the oxygen vacancies' had VASP's energies for the supercells, and not our DFT code's. The cells weren't relaxed again in our DFT code, which would usually change the energies only slightly."}, "notes": ["Charges from +1 to −1 were calculated, in a supercell of 60 atoms whose images lie 10.0 Å apart. There, at one mean-value k-point, away from Γ, VASP relaxed seven defect structures with PBEsol, and then, with r²SCAN, the best at each charge that the defect held. A relaxation stops, often at its first step in the second functional, once it is predicted to gain under 4 meV more in the first or 8 meV in the second, and that gain is counted. One that runs out of steps may have up to 50 meV left. The size correction (after Kumagai and Oba) uses a static permittivity of 130.", "Only the nearest neighbours are listed, so longer bonds may be left out. In such a compound of Ti, HSE06's gap may be too wide as well as too narrow, and the levels' depths err with it. The edges' error also passes into the formation energies of charged states, and of those with a shallow or localised carrier.", "The remaining notes are on the crystal's structure and ground state.", "The gap in r²SCAN is typically 20 to 30% too narrow, by our tests."], "caution": "Some of these results are doubtful; see the notes after them.", "structure": {"cell": {"a": 8.191}, "sites": [["Ba", "8c", 0.25, 0.25, 0.25], ["Zr", "4a", 0, 0, 0], ["Ti", "4b", 0.5, 0.5, 0.5], ["O", "24e", 0.2573, 0, 0]], "relaxed_in": "r²SCAN", "starting_structure": "a calculated one from the Open Quantum Materials Database"}, "values": {"host_band_gap_eV": 3.87, "stable_charges": [1, 0], "further_charges_may_be_stable": true, "transition_levels": [{"charges": "+1/0", "above_valence_band_eV": 3.8, "below_conduction_band_eV": 0.07, "kind": "electron localised at the defect"}], "formation_energy_with_fermi_level_at_valence_band_top_eV": {"+1": -3.0, "0": 0.8}, "formation_energy_with_fermi_level_in_mid_gap_eV": -1.06, "growth_for_these_energies": {"favours_the_defect": "most", "chemical_potentials_from_elements_at_0_K_eV": {"La": -2.65, "Ba": -1.59}, "in_equilibrium_with": ["solid BaZrO₃ from the Materials Project", "solid Ba₄LaTi₅O₁₅ (structure by analogy)"]}, "unpaired_electrons": {"+1": 0, "0": 1}}, "ground_state": {"method": "r²SCAN", "program": "our DFT code", "energy_above_hull_meV_per_atom": 1, "magnetic_order": "none"}, "notes_on_the_results": {"notes": ["Aligned by the mean electrostatic potential, HSE06's valence-band top lies 0.72 eV below r²SCAN's, and its conduction-band bottom 0.39 eV above r²SCAN's, whose gap is 2.76 eV with the supercell's settings. Unless it is said below, a deep level stays put while those edges move, so its depth changes by that edge's shift.", "The formation energies and levels are from single points in our DFT code with r²SCAN, at the same k-point, on the structures that VASP relaxed: the perfect cell's and the defect's at a charge of +1, and also as the trapped electron distorts it. The elements' energies are our DFT code's too, as the chemical potentials are. The structures, the spins and the orbitals that decide which states count are VASP's. So are r²SCAN's own gap and band edges above.", "At the level (+1/0) the electron is localised on a single Ti (one with 6 O neighbours). Its energy is taken from the orbital that it fills, in the distorted cell with that orbital empty, since r²SCAN would spread it out, and moves with the conduction-band bottom from r²SCAN to HSE06. It isn't known whether the defect can turn negative, since no starting structure put a second electron into the first one's distortion.", "At a charge of +1, it has 12 O at 2.77 to 2.84 Å, where Ba had 12 O at 2.90 Å. At a charge of 0 the defect has the localised electron. 78% of its orbital is on one Ti. The Ti's 6 bonds to O, of 1.99 Å, lengthen by between 0.01 and 0.08 Å.", "Where La has a partly filled d or f shell, its levels are less sure, since r²SCAN misplaces such a shell. At a charge of −1 the extra electrons spread widely from each of the search's usual starting structures that settled in PBEsol, whose conduction band lies too low. So three distorted starting structures were relaxed again at a k-point where that band lies 0.11 eV higher. None gave a settled structure with those electrons localised in the gap. A DX centre isn't ruled out.", "These further numbers aren't settled. The distortion that traps the electron costs 0.74 eV, so that its light would peak at 3.06 eV.", "O₂ is taken as no richer than at 1000 K and 1 bar, and all else is at 0 K. With the Fermi level less than 3.00 eV above the valence-band top its energy is below zero, so it would form until it had pushed the Fermi level back."]}, "run_times": {"this_property": ["Our DFT code, r²SCAN single point, 4 runs: from 6 s (10 atoms, 4×4×4 k-mesh) to 34 s (60 atoms, 1 k-point, charged cell) on 4 vCPUs, summing to 83 s.", "Our DFT code, HSE06 single point (10 atoms, 4×4×4 k-mesh): 10 s on 16 vCPUs (AMD EPYC).", "Our DFT code, r²SCAN single point with band energies, 2 runs (10 atoms, 5×5×5 k-mesh): 5 s (bands at 4 k-points) and 7 s (bands at 16 k-points) on 4 vCPUs.", "Our DFT code, r²SCAN DFPT Γ-point phonons, permittivity and Born charges with their ground state (10 atoms, 5×5×5 k-mesh, further k-points of its own for the field's response): 14 s on 16 vCPUs (AMD EPYC).", "pydefect, finite-size charge corrections, 11 runs: 2 to 4 s each on 4 vCPUs (Intel Xeon), summing to 33 s.", "Its runs, timed or not, include those on the perfect crystal, and any on an element, but not those behind its hull of competing phases."]}}